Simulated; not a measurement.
{"formula": "Ti6RhPd", "space_group": "Cmmm", "property": "a calculation that gave no result", "of": {"calculation": "magnetocrystalline anisotropy", "settings": {"functional": "r2SCAN", "self-consistent": false}}, "method": {"name": "magnetocrystalline anisotropy, for the crystal as relaxed in r²SCAN", "program": "dft"}, "notes": ["The remaining notes are on the crystal's structure and ground state.", "r²SCAN can give a metal moments that are too large, or that the real one lacks, and can choose the wrong order."], "caution": "The crystal's structure or ground state is in some doubt; see the notes after the results.", "structure": {"cell": {"a": 6.437, "b": 9.025, "c": 4.408}, "sites": [["Ti", "4e", 0.25, 0.25, 0], ["Ti", "4h", 0.2373, 0, 0.5], ["Ti", "4j", 0, 0.2528, 0.5], ["Rh", "2a", 0, 0, 0], ["Pd", "2b", 0.5, 0, 0]], "relaxed_in": "r²SCAN", "starting_structure": "a calculated one from the Alexandria database"}, "ground_state": {"method": "r²SCAN", "program": "dft", "energy_above_hull_meV_per_atom": 75, "magnetic_order": "antiferromagnetic"}, "notes_on_the_results": {"notes": ["The anisotropy is not settled, since the spins' response to spin–orbit coupling could not be solved.", "The remaining notes are on the crystal's structure and ground state.", "Against the structure on which the magnetic orders were first compared, the lowest one's relaxation strains the crystal by up to 1.9%."]}, "run_times": {"this_calculation": ["r²SCAN single point with force-theorem magnetic anisotropy, stopped by an error (8 atoms, 441 k-points, spin-polarised): 88 s on 16 vCPUs (Intel Xeon)."]}}